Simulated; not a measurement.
{"formula": "AgTeO3", "space_group": "P2_1/m", "property": "orbital make-up of the electronic states", "method": {"name": "r²SCAN, with Löwdin's projections of the states", "program": "our DFT code", "known_error": "In our tests on 61 crystals, our DFT code and VASP agreed within 0.05 eV on a centre and 1 point on a share nine times in ten, but another choice of orbitals often changes a share by 10 to 60% of itself, and typically moves a centre by 0.1 eV, or by 0.3 for an early metal's d and 0.7 for a metal's p."}, "notes": ["Our DFT code projects the states on free atoms' orbitals, made orthogonal by Löwdin's method, and our own script averages over energy, so counts and shares are approximate.", "A shell's centre is the mean energy of the middle 80% of its filled states, over all its element's atoms, and its marks are the means around their 10% and 90% points. Its count includes its share of the bonds, so a formally empty shell has one too.", "What a shell has below the lowest energy that is counted, as in the 2s bands of N, O and F, is left out, so its count can be short.", "Energies are from the valence-band top, and states are counted down to −12 eV, or −17 for Te 5s. A shell may have gaps between its marks, so its centre is a mean and needn't be a level. Weight in a distant band can pull a mark far out, and the centre too.", "The shares of the highest filled and the lowest empty state are means over any states that are degenerate with them. Those within 0.3 eV can differ, since a flatter band nearby can outweigh that state.", "The rest of the states lies in shells that aren't named, such as most elements' outer s, or in no orbital, as between the atoms. Most metals' empty p shells aren't projected on, so their neighbours' counts and shares take in part of that weight.", "These states are calculated without spin–orbit coupling, which would split Te 5p.", "The remaining notes are on the crystal's structure and ground state.", "r²SCAN puts Cu's and Ag's filled d levels too high, so such a compound's gap is typically 0.8 to 1.5 eV too narrow, and can close."], "structure": {"cell": {"a": 5.484, "b": 7.414, "c": 6.94, "beta": 101.42}, "sites": [["Ag", "2a", 0, 0, 0], ["Ag", "2e", 0.4301, 0.25, 0.1775], ["Te", "2c", 0, 0, 0.5], ["Te", "2e", 0.5171, 0.25, 0.6816], ["O", "2e", 0.6614, 0.25, 0.9448], ["O", "2e", 0.9021, 0.25, 0.4367], ["O", "4f", 0.2271, 0.0108, 0.3253], ["O", "4f", 0.2626, 0.0639, 0.7224]], "relaxed_in": "r²SCAN", "starting_structure": "a calculated one from the Materials Project"}, "values": {"filled_shells": {"Ag 4d": {"electrons_per_atom": 9.9, "centre_eV": -1.78, "lower_mark_eV": -3.4, "upper_mark_eV": -0.6}, "Te 5s": {"electrons_per_atom": 1.1, "centre_eV": -9.57, "lower_mark_eV": -11.9, "upper_mark_eV": -1.6}, "Te 5p": {"electrons_per_atom": 1.6, "centre_eV": -5.79, "lower_mark_eV": -8.2, "upper_mark_eV": -2.0}, "O 2p": {"electrons_per_atom": 5.0, "centre_eV": -3.66, "lower_mark_eV": -7.1, "upper_mark_eV": -1.2}}, "shares_within_0.3_eV_of_the_valence_band_top_percent": {"Ag 4d": 52, "O 2p": 43, "Te 5s": 1, "Te 5p": 1, "the rest": 3}, "shares_within_0.3_eV_of_the_conduction_band_bottom_percent": {"O 2p": 36, "Te 5s": 23, "Te 5p": 10, "Ag 4d": 5, "the rest": 26}, "shares_of_the_highest_filled_state_percent": {"O 2p": 50, "Ag 4d": 43, "Te 5s": 4, "Te 5p": 1, "the rest": 3}, "shares_of_the_lowest_empty_state_percent": {"O 2p": 36, "Te 5s": 21, "Te 5p": 9, "Ag 4d": 8, "the rest": 25}}, "ground_state": {"method": "r²SCAN", "program": "our DFT code", "energy_above_hull_meV_per_atom": 0, "magnetic_order": "none"}, "run_times": {"this_property": ["Our DFT code, r²SCAN single point with density of states (20 atoms, 80 k-points, 704-point k-mesh for the density of states): 28 s on 16 vCPUs (AMD EPYC)."]}}